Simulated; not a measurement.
{"formula": "BaSb(PO4)2", "space_group": "P-3", "property": "effective masses", "method": {"name": "r²SCAN without spin–orbit coupling or phonons, as the bare bands' conductivity masses, averaged over each edge's carriers at 300 K", "program": "The DFT code and BoltzTraP2 26.3.1"}, "notes": ["A carrier's mass is the harmonic mean over directions.", "The distance to the next band is the least at one k-point, among the states within 0.1 eV of the edge.", "The moments are held in their order, which a real crystal may have lost at 300 K. Another order, even of nearly the same energy, can halve or double a heavy mass.", "Values are capped at 50 mₑ. A heavier mass is only rough, and the interpolation's noise can make it far too light.", "The remaining notes are on the crystal's structure and ground state.", "r²SCAN can choose the wrong magnetic order, or give one to a crystal that really has none."], "caution": "Some of these results are doubtful; see the notes after them.", "values": {"electron_mass_mₑ": 3.3, "electron_masses_by_direction_mₑ": {"in the ab plane": 2.3, "along c": 22}, "electron_density_of_states_mass_mₑ": 2.4, "effective_density_of_conduction_states_at_300_K_per_cm3": 9.3e+19, "distance_to_the_next_conduction_band_of_its_spin_eV": 4.08, "hole_mass_mₑ": 37, "hole_masses_by_direction_mₑ": {"in the ab plane": 25, "along c": "over 50"}, "hole_density_of_states_mass_mₑ": 25, "effective_density_of_valence_states_at_300_K_per_cm3": 3.2e+21, "distance_to_the_next_valence_band_of_its_spin_eV": 2.27}, "structure": {"cell": {"a": 4.948, "c": 7.962}, "sites": [["Ba", "1a", 0, 0, 0], ["Sb", "1b", 0, 0, 0.5], ["P", "2d", "1/3", "2/3", 0.2667], ["O", "2d", "1/3", "2/3", 0.0766], ["O", "6g", 0.0561, 0.3541, 0.3301]], "relaxed_in": "r²SCAN", "starting_structure": "a calculated one from the Alexandria database"}, "ground_state": {"method": "r²SCAN", "program": "dft", "energy_above_hull_meV_per_atom": 82, "magnetic_order": "antiferromagnetic", "kind_of_order_is_decided_in_this_method": false}, "notes_on_the_results": {"notes": ["Holes: 25.0 mₑ in the ab plane and 21000 along c, with a harmonic mean of 37.5. Their density-of-states mass, with all bands and valleys, is 25.1 mₑ. At the edge's own wavevector, the next band of its spin lies 2.59 eV lower. Among the states within 0.1 eV of the edge, that vertical distance falls to about 2.27 eV.", "The gap of these bands, 0.45 eV, is well under HSE06's, 1.22, so their edges may be other states than the real ones, or have other shapes.", "The magnetic cell is twice as large as the crystal's primitive cell. That folds the bands, so the next band can be the same one, brought from another wavevector.", "The remaining notes are on the crystal's structure and ground state.", "The magnetic order is undecided, since the lowest states are too close to rank with confidence.", "The gap depends on the order: in r²SCAN and on the same k-points, another state, with a net moment of 1.0 μB per formula unit, has a gap that is 0.17 eV narrower.", "In r²SCAN, a gap as narrow as this crystal's is often half the real one, or less.", "By the formula's charges, its Sb has a partly filled s shell, so in the real crystal those ions may split into two valences, and have no moments. In our tests the lowest forms of BaBiO₃, SrBiO₃ and BiO₂ had two Bi sites and no moments."], "on_the_method": {"known_error": "We have no test on magnets or on bands as narrow as its electrons' and holes', whose masses depend strongly on the functional, and whose real carriers often hop as small polarons."}}, "run_times": {"this_property": ["r²SCAN single point with band energies, 5 runs (24 atoms, 144 k-points, spin-polarised): from 20 s (bands at 3 k-points) to 87 s (bands at 320 k-points) on 16 vCPUs (AMD EPYC), summing to 4.6 min.", "BoltzTraP2, band interpolation and Boltzmann transport (24 atoms, 4 bands, 132 irreducible k-points): 4 s on 4 vCPUs (AMD EPYC).", "Together these used 73 vCPU-minutes."]}}